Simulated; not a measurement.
{"title": "BH₂* → BH* + H*, at the two atoms of one dimer (Si–BH₂ and Si–H) on Si(001)-2×1, with one P atom just under the site", "sort": "decomposition of an adsorbed fragment", "process": "epitaxy on Si from the vapour, or its doping, pretreatment or contamination", "equation": "BH₂* → BH* + H*", "surface": "Si(001)-2×1, with one P atom just under the site: rows of dimers, eight to a cell. It is clean but for the reacting site. The site is the two atoms of one dimer (Si and Si), of which the first bears BH₂ and the second H. In the equation, * marks a group on the surface.", "series": [{"series": "decomposition of an adsorbed fragment, as a guest atom changes (reaction: BH₂* → BH* + H*; crystal: Si; face: (001)-2×1; cover of the other sites: none; other atom's group: H; at the two atoms of one dimer (Si–BH₂ and Si–H))", "what_changes": "a guest atom", "here": "with one P atom just under the site"}, {"series": "decomposition of an adsorbed fragment, as the reaction changes (crystal: Si; face: (001)-2×1; cover of the other sites: none; site: the two atoms of one dimer; other atom's group: H; a guest atom: with one P atom just under the site)", "what_changes": "the reaction", "here": "BH₂* → BH* + H*, at the two atoms of one dimer (Si–BH₂ and Si–H)"}], "method": {"slab": "The slab has 7 atomic layers, and was built at the bulk's r²SCAN+rVV10 lattice constants. Its lowest two layers are held, as is the underside's ending of H. The top's reconstruction and cover were chosen, and weren't tested against others. For this record DFT relaxed all but the 64 held atoms of the slab's 148 (BSi₁₁₁PH₃₅), in a periodic cell of 15.37 by 15.37 Å at 90° (2.36 nm²) that is 25 Å high.", "dft": "Plane-wave PAW DFT in our DFT code, with a cutoff of 510 eV (around which the plane waves fade out), the single k-point (0.25, 0.25), Gaussian smearing of 0.02 eV and a dipole correction. Structures were converged on r²SCAN+rVV10's own forces, to 0.03 eV/Å unless a doubt says otherwise, by our optimiser, in which a learned potential only chooses the next point. Each energy is then a single point with a search for lower electronic states, magnetic ones included. The values in HSE06-D3(BJ), rev-vdW-DF2 and RPBE are such single points on r²SCAN+rVV10's structures, and not those methods' own minima or saddles. RPBE has no dispersion term, so can put a state that dispersion binds, as it does a large adsorbed molecule, far too high.", "search": "Paths were searched with the potential PET-MAD (PET-MAD-S 1.6, learned from r²SCAN without spin), with D3(BJ) added. From 13 choices of reacting atoms it relaxed 128 poses with the bonds half made, tried to climb from 18 of them to saddles, and drove the bonds from 10 other starts, and found 8 paths, repeats included. The choices were of these sorts: the group's H moves to a surface Si atom that is two bonds from its site, and its B atom bonds to a surface Si atom that is bonded to its site; the group's H moves to a surface Si atom that is two bonds from its site, and its B atom bonds to a surface Si atom that is two bonds from its site; the group's H moves to a surface Si atom that is two bonds from its site, and its B atom bonds to a surface Si atom that is three or more bonds from its site; the group's H moves to a surface Si atom that is three or more bonds from its site, and its B atom bonds to a surface Si atom that is bonded to its site; the group's H moves to a surface Si atom that is three or more bonds from its site, and its B atom bonds to a surface Si atom that is two bonds from its site; the group's H moves to a surface Si atom that is three or more bonds from its site, and its B atom bonds to a surface Si atom that is three or more bonds from its site. 3 of the lowest paths were then tried in DFT. The record gives one that runs downhill from the gas if there is one, and otherwise the lowest, preferring those without side reactions. Each saddle has a negative curvature in DFT, and was followed down on both sides. A lower path, or another reaction altogether, may exist.", "zero_point_terms": "They are harmonic, from the vibrations of 10 atoms at and around the reacting bonds, with all the others held. Each is for r²SCAN+rVV10's own states, and needn't suit a method whose value is between others.", "warnings": "The optimiser's points go through the program's interface for dynamics, which can warn of a trajectory's energy whenever the search jumps to an unrelated structure. A real change of electronic state at a given structure shows against its single point, and is then listed as a doubt."}, "known_errors": ["This sort of step missed our check against measurements. Against a barrier that we estimated from the measured lifetime of SiH₃ on Si(001) and an assumed prefactor, with zero-point terms added and the lowest of our mechanisms, r²SCAN+rVV10 was 0.34 eV too low (36% of its size). On the same structures the error was 0.34 eV (37%) in HSE06-D3(BJ), 0.53 eV (56%) in rev-vdW-DF2, 0.40 eV (43%) in RPBE.", "In 94 random steps of this kind, a second search with two to four times the tries found a path more than 0.1 eV lower, or one with no barrier, in 6, where barriers averaged 1.0 eV. Six slower ones hadn't ended, and neither search can find a mechanism that wasn't among its routes.", "On our structures, mostly of non-metals, VASP's single points repeated 133 of r²SCAN+rVV10's barriers to 0.008 eV on average (1% of their mean size), and 159 reaction energies to 0.012 eV (1%). A finer k-mesh moved such values by under 0.01 eV on average (under 1%), and by 0.17 eV at most.", "Energies are electronic ones, extrapolated to no smearing, with no zero-point, thermal or entropy terms and no spin–orbit coupling. They hold for this slab and coverage, and the slab's size wasn't varied for this case."], "doubts": ["Some of these results are doubtful; see the notes after them."], "reacting_bonds": {"site_and_mechanism": "the group's H moves to a surface Si atom that is three or more bonds from its site, and its B atom bonds to a surface Si atom that is two bonds from its site", "bonds_to_form": ["H147–Si8", "B146–Si7"], "bonds_to_break": ["B146–H147"]}, "outcome": "One saddle was found on the path.", "values": [{"quantity": "barrier", "definition": "The energy of the saddle less that of the surface before the step.", "eV": {"r²SCAN+rVV10": 1.24, "HSE06-D3(BJ)": 1.39, "rev-vdW-DF2": 1.16, "RPBE": 1.23}, "agreement": "The slab's 3 methods with dispersion span 0.23 eV, or 19% of r²SCAN+rVV10's value.", "zero_point_term_to_add_eV": {"r²SCAN+rVV10": -0.09}}, {"quantity": "reverse barrier", "definition": "The energy of the saddle less that of the path's end.", "eV": {"r²SCAN+rVV10": 1.1, "HSE06-D3(BJ)": 1.09, "rev-vdW-DF2": 1.04, "RPBE": 1.09}, "agreement": "The slab's 3 methods with dispersion span 0.06 eV, or 5% of r²SCAN+rVV10's value.", "zero_point_term_to_add_eV": {"r²SCAN+rVV10": -0.06}}, {"quantity": "reaction energy", "definition": "The energy of the path's end less that of the surface before the step. It's negative where the step releases energy. The product is the minimum in which this path ends, and may not be the lowest.", "eV": {"r²SCAN+rVV10": 0.14, "HSE06-D3(BJ)": 0.3, "rev-vdW-DF2": 0.12, "RPBE": 0.14}, "agreement": "The slab's 3 methods with dispersion agree on the sign, and span 0.18 eV, or 129% of r²SCAN+rVV10's value. RPBE, without dispersion, has the same sign as r²SCAN+rVV10.", "zero_point_term_to_add_eV": {"r²SCAN+rVV10": -0.03}}, {"quantity": "reaction energy to the lowest product found", "definition": "The same equation's energy, to the lowest product of a separate search over sites and conformers, which a learned potential proposed and DFT relaxed. No path to that product was calculated. This case's series take this value. Its route or site, before it relaxed: the group's H moves to a surface Si atom that is two bonds from its site, and its B atom bonds to a surface Si atom that is two bonds from its site. In it Si7 is bonded to B146, Si8, Si19 and P23; Si15 is bonded to H148, Si27, Si31 and Si16; B146 is bonded to H147, Si7, Si11 and P23; H148 is bonded to Si15.", "eV": {"r²SCAN+rVV10": -0.47, "HSE06-D3(BJ)": -0.39, "rev-vdW-DF2": -0.34, "RPBE": -0.29}, "agreement": "The slab's 3 methods with dispersion agree on the sign, and span 0.13 eV, or 28% of r²SCAN+rVV10's value. RPBE, without dispersion, has the same sign as r²SCAN+rVV10."}], "rate_constants": {"about": "log₁₀ of rates in s⁻¹ over one saddle at one site, by harmonic transition-state theory. Each takes its method's energies, and r²SCAN+rVV10's quantum vibrations of the atoms that the zero-point terms cover, with those under 50 cm⁻¹ raised to that. The spread is that of the methods with dispersion. It isn't the whole error, since tunnelling, other paths, anharmonic motion and the other atoms' entropy are left out. None is given where a barrier is too low for the theory, or from a molecule that the method binds by under 3kT. They haven't been checked against measurements, and aren't rates of growth or etching.", "tables": [{"of": "From the surface before the step over the saddle.", "rates": [{"celsius": 400, "log10_per_second": {"r²SCAN+rVV10": 4.2, "HSE06-D3(BJ)": 3.1, "rev-vdW-DF2": 4.8, "RPBE": 4.3}, "spread_in_decades": 1.7}, {"celsius": 600, "log10_per_second": {"r²SCAN+rVV10": 6.2, "HSE06-D3(BJ)": 5.4, "rev-vdW-DF2": 6.7, "RPBE": 6.3}, "spread_in_decades": 1.3}, {"celsius": 800, "log10_per_second": {"r²SCAN+rVV10": 7.5, "HSE06-D3(BJ)": 6.8, "rev-vdW-DF2": 7.9, "RPBE": 7.6}, "spread_in_decades": 1.1}, {"celsius": 1000, "log10_per_second": {"r²SCAN+rVV10": 8.4, "HSE06-D3(BJ)": 7.8, "rev-vdW-DF2": 8.7, "RPBE": 8.4}, "spread_in_decades": 0.9}]}, {"of": "Backwards from the path's end over the saddle.", "rates": [{"celsius": 400, "log10_per_second": {"r²SCAN+rVV10": 4.9, "HSE06-D3(BJ)": 5.0, "rev-vdW-DF2": 5.4, "RPBE": 5.0}, "spread_in_decades": 0.5}, {"celsius": 600, "log10_per_second": {"r²SCAN+rVV10": 6.7, "HSE06-D3(BJ)": 6.8, "rev-vdW-DF2": 7.1, "RPBE": 6.8}, "spread_in_decades": 0.4}, {"celsius": 800, "log10_per_second": {"r²SCAN+rVV10": 7.9, "HSE06-D3(BJ)": 7.9, "rev-vdW-DF2": 8.2, "RPBE": 7.9}, "spread_in_decades": 0.3}, {"celsius": 1000, "log10_per_second": {"r²SCAN+rVV10": 8.7, "HSE06-D3(BJ)": 8.7, "rev-vdW-DF2": 8.9, "RPBE": 8.7}, "spread_in_decades": 0.2}]}]}, "notes": ["HSE06-D3(BJ)'s values are less sure, since the program warned of the surface before the step, the saddle and the path's end (dispersion reference change, gap may close).", "rev-vdW-DF2's values are less sure, since the program warned of the saddle (unconfirmed state).", "RPBE's values are less sure, since the program warned of the saddle (unconfirmed state)."], "states": {"about": "All of these are r²SCAN+rVV10's, unless a key names another method. An atom's number is its place in the cell, and a bonded neighbour is any atom within about 1.3 times the sum of the covalent radii, which at a saddle can be a mere contact. Energies count from the surface before the step, with any arriving gas far away. An imaginary wavenumber is from DFT's curvature along a direction that the optimiser's model gave, so its size is a lower limit. Stiff vibrations are the harmonic ones above 1300 cm⁻¹, of the atoms around the reacting bonds alone. Bader's charges are left out where their basins were doubtful, and on a slab with covalent bonds between like atoms, where their signs can mislead. Löwdin's are on another scale, and are too positive by the electrons that their orbitals miss, as their mean shows. Atoms' moments are Hirshfeld's. A slab's gap and edges are those of the whole thin slab at its k-points, surface states and underside included, so they aren't the material's own. Those points omit Γ, so they can overstate even the slab's gap, and serve only to compare states. The dipole is the whole cell's, and is positive where its positive end is on top.", "in_order": [{"state": "the surface before the step", "is": "a minimum", "energy_eV": 0.0, "lengths_Å": {"H147–Si8": 4.87, "B146–Si7": 2.11, "B146–H147": 1.22}, "stiff_vibrations_per_cm": [2422, 2578], "bonded_neighbours_Å": {"Si7": "B146 2.11, P23 2.30, Si8 2.41, Si19 2.47", "Si8": "Si24 2.32, Si20 2.35, Si7 2.41", "B146": "H148 1.20, H147 1.22, Si7 2.11, Si11 2.12", "H147": "B146 1.22"}, "loewdin_charges_e": {"Si7": 0.29, "Si8": 0.03, "B146": -0.59, "H147": 0.05, "mean of all atoms": 0.04}, "moments_muB": {"cell": 1.0, "Si8": 0.57}, "gap_eV": {"r²SCAN+rVV10": 0.5, "HSE06-D3(BJ)": 0.84}, "band_edges_from_the_vacuum_eV": {"r²SCAN+rVV10": {"highest_filled": -5.3, "lowest_empty": -4.81}, "HSE06-D3(BJ)": {"highest_filled": -5.44, "lowest_empty": -4.6}}, "dipole_e_Å": -0.46}, {"state": "the path's start", "is": "a minimum", "energy_eV": 0.0, "lengths_Å": {"H147–Si8": 4.25, "B146–Si7": 2.11, "B146–H147": 1.2}}, {"state": "the saddle", "is": "a saddle", "energy_eV": 1.24, "lengths_Å": {"H147–Si8": 1.71, "B146–Si7": 2.05, "B146–H147": 1.53}, "angles_deg": {"B146–H147–Si8": 110, "H147–B146–Si7": 93}, "imaginary_wavenumber_per_cm": 458, "stiff_vibrations_per_cm": [1388, 2614], "bonded_neighbours_Å": {"Si7": "B146 2.05, P23 2.25, Si8 2.33, Si19 2.38", "Si8": "H147 1.71, Si24 2.33, Si7 2.33, Si20 2.46", "B146": "H148 1.19, Si7 2.05, Si11 2.20", "H147": "Si8 1.71"}, "loewdin_charges_e": {"Si7": 0.21, "Si8": 0.22, "B146": -0.39, "H147": 0.02, "mean of all atoms": 0.04}, "moments_muB": {"cell": 1.0, "Si3": 0.17, "Si1": 0.11}, "gap_eV": {"r²SCAN+rVV10": 0.09, "HSE06-D3(BJ)": 0.15}, "dipole_e_Å": -0.28}, {"state": "the path's end", "is": "a minimum", "energy_eV": 0.14, "lengths_Å": {"H147–Si8": 1.49, "B146–Si7": 2.06, "B146–H147": 3.68}, "stiff_vibrations_per_cm": [2158, 2642], "bonded_neighbours_Å": {"Si7": "B146 2.06, P23 2.29, Si8 2.43, Si19 2.49", "Si8": "H147 1.49, Si24 2.33, Si20 2.37, Si7 2.43", "B146": "H148 1.19, Si7 2.06, Si11 2.06", "H147": "Si8 1.49"}, "loewdin_charges_e": {"Si7": 0.24, "Si8": 0.17, "B146": -0.29, "H147": -0.04, "mean of all atoms": 0.04}, "moments_muB": {"cell": 1.0, "Si3": 0.13, "B146": 0.13}, "gap_eV": {"r²SCAN+rVV10": 0.06, "HSE06-D3(BJ)": 0.13}, "dipole_e_Å": -0.25}]}, "structures": {"about": "Positions in Å of the reacting groups and the atoms that hold them, with the vacuum along +z. The slab is periodic in its plane, so two bonded atoms may be printed a cell apart. The minima and saddles are r²SCAN+rVV10's.", "the path's start": "Si7 8.34 4.27 15.02; Si8 10.72 3.91 14.87; Si11 8.29 7.32 15.01; Si19 7.75 2.14 13.92; Si20 11.39 1.90 13.85; P23 7.89 5.79 13.35; Si24 11.45 5.76 13.69; B146 7.58 5.78 16.29; H147 7.90 5.78 17.44; H148 6.38 5.76 16.07", "the saddle": "Si7 8.22 4.08 14.76; Si8 10.55 4.06 14.78; Si11 8.55 7.20 15.03; Si19 7.70 1.97 13.80; Si20 11.37 1.90 13.94; P23 7.84 5.79 13.33; Si24 11.45 5.81 13.55; B146 8.76 5.38 16.25; H147 10.24 4.97 16.19; H148 8.65 5.30 17.43", "the path's end": "Si7 8.37 4.24 14.95; Si8 10.79 3.91 14.93; Si11 8.32 7.35 14.94; Si19 7.74 2.08 13.89; Si20 11.37 1.90 13.84; P23 7.90 5.78 13.33; Si24 11.45 5.76 13.67; B146 8.02 5.79 16.25; H147 11.26 4.03 16.35; H148 7.83 5.80 17.42"}, "notes_on_the_results": {"doubts": ["As relaxed, the surface differs from the surface as it was built and described: it has gained 1 Si–B bond.", "The program warned of the lowest product in HSE06-D3(BJ) (dispersion reference change).", "The program warned of the electronic state or energy of the saddle (unconfirmed state)."]}, "run_times": ["relaxations with the learned potential PET-MAD and D3(BJ) (148 atoms): 91 s on 8 vCPUs (Intel Xeon).", "r²SCAN+rVV10 relaxation in our DFT code, with the learned potential PET-MAD choosing the steps, 13 runs (148 to 150 atoms): 232 to 1,899 s each on 16 vCPUs (AMD EPYC, Intel Xeon).", "r²SCAN+rVV10 single point in our DFT code, with a search for lower electronic states, 15 runs (148 atoms): 133 to 1,070 s each on 16 vCPUs (AMD EPYC, Intel Xeon).", "search for the step's paths with the learned potential PET-MAD and D3(BJ) (148 atoms): 3,920 s on 16 vCPUs (AMD EPYC).", "r²SCAN+rVV10 search for saddles and their ends in our DFT code, with the learned potential PET-MAD choosing the steps (148 atoms): 4,395 s on 16 vCPUs (AMD EPYC).", "rev-vdW-DF2 single point in our DFT code, with a search for lower electronic states, 2 runs (148 atoms): 154 to 264 s each on 16 vCPUs (AMD EPYC, Intel Xeon).", "RPBE single point in our DFT code, with a search for lower electronic states, 2 runs (148 atoms): 99 to 156 s each on 16 vCPUs (AMD EPYC, Intel Xeon).", "HSE06-D3(BJ) single point in our DFT code, with a search for lower electronic states (148 atoms): 22 s on one H200.", "rev-vdW-DF2 single points on 2 structures in our DFT code, with a search for lower electronic states (148 atoms): 575 s on 16 vCPUs (AMD EPYC).", "RPBE single points on 2 structures in our DFT code, with a search for lower electronic states (148 atoms): 410 s on 16 vCPUs (AMD EPYC).", "HSE06-D3(BJ) single points on 2 structures in our DFT code, with a search for lower electronic states (148 atoms): 55 s on one H200.", "r²SCAN+rVV10 force constants by finite differences in our DFT code, 3 runs (148 atoms): 1,715 to 2,581 s each on 16 vCPUs (AMD EPYC).", "search for the lowest product with the learned potential PET-MAD and D3(BJ) (148 atoms): 510 s on 16 vCPUs (AMD EPYC).", "HSE06-D3(BJ) single point in our DFT code, with a search for lower electronic states (148 atoms): 585 s on 16 vCPUs (AMD EPYC)."]}